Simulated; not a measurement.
{"formula": "SrCaPdGa", "space_group": "Amm2", "property": "orbital make-up of the electronic states", "method": {"name": "r²SCAN, with Löwdin's projections of the states", "program": "our DFT code", "known_error": "In our tests on 61 crystals, our DFT code and VASP agreed within 0.05 eV on a centre and 1 point on a share nine times in ten, but another choice of orbitals often changes a share by 10 to 60% of itself, and typically moves a centre by 0.1 eV, or by 0.3 for an early metal's d and 0.7 for a metal's p."}, "notes": ["Our DFT code projects the states on free atoms' orbitals, made orthogonal by Löwdin's method, and our own script averages over energy, so counts and shares are approximate.", "A shell's centre is the mean energy of the middle 80% of its filled states, over all its element's atoms, and its marks are the means around their 10% and 90% points. Its count includes its share of the bonds, so a formally empty shell has one too.", "Energies are from the Fermi level, and states are counted down to −12 eV, or −17 for Ga 4s and Ga 4p. A shell may have gaps between its marks, so its centre is a mean and needn't be a level. Weight in a distant band can pull a mark far out, and the centre too.", "Densities of states are of both spins, and are converged to about 5%, except beside narrow peaks and in dips. Those at the Fermi level are averaged over about 0.1 eV, so beside a steep edge they take in its tail.", "The rest of the states lies in shells that aren't named, such as most elements' outer s, or in no orbital, as between the atoms. Most metals' empty p shells aren't projected on, so their neighbours' counts and shares take in part of that weight.", "The empty d shells of Sr and Ca are projected on for the shares, and not for the counts.", "The d shells of Sr and Ca are wide enough to take in part of the neighbours' states, so their weight at the Fermi level can be too high."], "values": {"filled_shells": {"Pd 4d": {"electrons_per_atom": 9.5, "centre_eV": -3.14, "lower_mark_eV": -3.6, "upper_mark_eV": -2.3}, "Ga 4s": {"electrons_per_atom": 1.6, "centre_eV": -6.14, "lower_mark_eV": -7.2, "upper_mark_eV": -1.8}, "Ga 4p": {"electrons_per_atom": 2.9, "centre_eV": -1.79, "lower_mark_eV": -3.6, "upper_mark_eV": -0.3}}, "states_at_the_fermi_level_per_eV_per_atom": 0.57, "mean_states_per_eV_per_atom_in_ranges_from_the_fermi_level": {"−1.5 to 0 eV": 0.47, "−0.3 to 0 eV": 0.57, "0 to 0.3 eV": 0.55, "0 to 1.5 eV": 0.75}, "shares_at_the_fermi_level_percent": {"Ga 4p": 33, "Sr 4d": 23, "Ca 3d": 17, "Pd 4d": 8, "Ga 4s": 2, "the rest": 18}, "states_at_the_fermi_level_per_eV_per_atom_of_its_element": {"Sr 4d": 0.51, "Ca 3d": 0.39, "Pd 4d": 0.18, "Ga 4s": 0.041, "Ga 4p": 0.74}}, "structure": {"cell": {"a": 4.397, "b": 4.407, "c": 11.43}, "sites": [["Sr", "2a", 0, 0, 0], ["Ca", "2b", 0.5, 0, 0.2813], ["Pd", "2b", 0.5, 0, 0.5992], ["Ga", "2a", 0, 0, 0.7081]], "relaxed_in": "r²SCAN", "starting_structure": "a calculated one from the Alexandria database"}, "ground_state": {"method": "r²SCAN", "program": "our DFT code", "energy_above_hull_meV_per_atom": 46, "magnetic_order": "none"}, "notes_on_the_results": {"notes": ["Within 1.5 eV of the Fermi level the density of states, per eV and atom and averaged over about 0.1 eV, is highest (1.12) at +0.65 eV. Within 1.5 eV of the Fermi level it is lowest (0.23) at the lower end of that range."]}, "run_times": {"this_property": ["Our DFT code, r²SCAN single point with density of states, 2 runs (4 atoms, 648 k-points, 3,840-point k-mesh for the density of states): 28 to 29 s each on 16 vCPUs (AMD EPYC).", "Of these, the runs added for the analysis of the shells (methods run: r²SCAN) used 7.5 vCPU-minutes.", "Of these, the runs added for the analysis of the Fermi level (methods run: r²SCAN) used 7.7 vCPU-minutes.", "A calculation may also rest on runs that weren't added for it."]}}